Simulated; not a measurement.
{"formula": "MgIr5", "space_group": "R32", "property": "optical response and colour of a metal", "method": {"name": "r²SCAN", "program": "dft", "known_error": "In our tests on 21 metals, its reflectance near 633 nm missed the measured one by 4 percentage points in the median, but by 19 to 28 in copper, TiN and AuAl₂, and in an earlier test by 38 in VN."}, "notes": ["The spectrum is that of independent particles, without local fields or spin–orbit coupling. The free electrons' damping isn't calculated, but taken as 0.1 eV. The transitions between bands are smeared by 0.1 eV, and their lifetimes, which would smooth peaks and dips, are left out.", "A reflectance is a flat surface's at normal incidence, and the colour is that of its mirror reflection in daylight. They and ε are means over polarisations. The film is free-standing and has that mean ε, and the sunlight is AM1.5G. The sphere is far smaller than the wavelength, and a value for a range is a mean over photon energy.", "The lowest plasmon is taken as the first energy at which ε₁ rises through zero with an ε₂ under 2, or under 5 if that zero is sharp."], "structure": {"cell": {"a": 4.76, "c": 13.159}, "sites": [["Mg", "3a", 0, 0, 0], ["Ir", "6c", 0, 0, 0.329], ["Ir", "9e", 0.3314, 0, 0.5]], "relaxed_in": "r²SCAN", "starting_structure": "a calculated one from the Alexandria database"}, "values": {"unscreened_plasma_energy_of_free_electrons_eV": 3.4, "least_unscreened_plasma_energy_over_polarisations_eV": 3.06, "polarisation_of_plasmon_and_onset": "along c", "lowest_plasmon_eV": null, "interband_onset_eV": null, "reflectance_percent": {"450 nm": 64, "550 nm": 64, "633 nm": 63, "650 nm": 64}, "permittivity_at_633_nm": {"ε1": -3.1, "ε2": 34}, "interband_ε2": {"0.5 eV": 153, "0.75 eV": 100, "1 eV": 65, "1.25 eV": 50, "1.5 eV": 48, "2 eV": 34, "3 eV": 23, "5 eV": 7.4}, "plasmonic_quality_−ε1/ε2_at_633_nm": 0.09, "colour_CIELAB": {"L*": 84, "a*": -1, "b*": 0, "C*": 1}, "sunlight_absorbed_by_an_opaque_piece_percent": 31, "daylight_through_a_10_nm_film_percent": 12, "width_of_hyperbolic_range_eV": 0.0, "absorption_of_a_small_sphere_in_water_um2_per_um3": {"400 to 700 nm": 8.9, "700 to 1350 nm": 3.0}, "mean_interband_ε2_from_800_to_2500_nm": 76}, "ground_state": {"method": "r²SCAN", "program": "dft", "energy_above_hull_meV_per_atom": 95, "magnetic_order": "none"}, "notes_on_the_results": {"notes": ["The free electrons' plasma energy is 3.40 eV (3.1 across c and 4.0 along c). The plasmon is given for light polarised along c, where the crystal conducts best. That polarisation's ε₁ first rises through zero at 1.28 eV, but with an ε₂ of 54 that is too damped to count as a plasmon. That polarisation has no plasmon up to 24 eV.", "For light polarised along c, the ε₂ of the transitions between bands is already over 1 at 0.3 eV, the lowest energy that is looked at, so no onset is given.", "At 633 nm, depending on the polarisation, it reflects 63% across c and 65% along c, a contrast of 3 points by the unrounded values.", "The absorption of a small sphere of it in water has no strong, clear peak between 0.5 and 5 eV, but rises to 64 μm² per μm³ by 5 eV. The sphere's plasmon needs ε₁ near −3.5 and a small ε₂.", "From 1.28 eV to 1.38 eV, ε₁ is negative for one polarisation and positive for another. But to count as hyperbolic it has to be larger in size than ε₂ in both, and no such range is 0.05 eV wide. Within that stretch it comes nearest at 1.32 eV, where ε is −12 + 46i across c and 1.5 + 56i along c."]}, "run_times": {"this_property": ["r²SCAN single point with independent-particle optics (6 atoms, 9×9×9 k-mesh, 102 bands, k·p interpolation between the k-points): 2.0 min on 4 vCPUs (Intel Xeon)."]}}